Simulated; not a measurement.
{"formula": "CuAlGeS4", "space_group": "I-4", "property": "lattice thermal conductivity", "of": {"temperature_K": 600}, "method": {"name": "the phonons' Boltzmann equation with three-phonon, four-phonon and isotope scattering, and wave-like tunnelling between branches, on forces from r²SCAN", "program": "The DFT code, phono3py 4.13 and FourPhonon 1.3, with our own scripts for the force constants", "known_error": "In our test of r²SCAN near 300 K on 44 crystals that are bonded in three dimensions, it lay typically 13% above single crystals' measured values and 50% above polycrystals', and one in ten was off by a factor of 2."}, "notes": ["The crystal is taken as perfectly ordered, and any mixing of its elements on one kind of site, as in a solid solution, would usually lower the conductivity, and greatly if their masses differ widely.", "The conductivity is a mean over directions, for the perfect lattice as it is at 0 K, whether or not that survives to this temperature.", "The force constants were fitted to the forces in 206 randomly displaced supercells, with Born charges found by perturbation theory with r²SCAN.", "The strongest bonds set the cubic forces' share, which says little of a loosely held atom.", "The carriers' medians are weighted by the heat that each mode carries, and that of the free path needn't be the product of the other two. These medians follow whichever modes still carry the heat, so more scattering can raise them.", "Branches are counted from the lowest at each wavevector.", "The phonons' mesh has 1,694 wavevectors, and a listed mode's share of the heat is that of all its equivalent wavevectors together. The modes nearest Γ also stand for the longer waves that the mesh misses, so their shares, and those of the lowest frequencies, depend on the mesh. The four-phonon rates are sampled at random, so the lifetime and share of a mode that is scattered mostly that way can be far off.", "Tunnelling between branches is in the conductivity, and is left out of the shares of the heat and of the medians.", "Wavevectors q are in the reciprocal axes of the conventional cell.", "The remaining notes are on the crystal's structure and ground state.", "r²SCAN puts Cu's and Ag's filled d levels too high, so such a compound's gap is typically 0.6 to 1.1 eV too narrow, and can close."], "values": {"conductivity_W_per_m_K": 4.2, "conductivity_by_axis_W_per_m_K": {"a": 3.8, "b": 3.8, "c": 5.0}, "isotopically_pure_conductivity_W_per_m_K": 4.2, "conductivity_in_100_nm_grains_W_per_m_K": 2.2, "conductivity_by_axis_within_one_100_nm_grain_W_per_m_K": {"a": 2.0, "b": 2.0, "c": 2.8}, "frequency_below_which_heat_is_carried_in_100_nm_grains_cm-1": {"50%": 53, "90%": 81}, "percent_of_heat_by_the_lowest_three_branches_in_100_nm_grains": 93, "lattice_thermal_diffusivity_mm2_per_s": 2.1, "isochoric_heat_capacity_MJ_per_m3_K": 1.96, "heat_carriers": {"median_free_path_nm": 65, "median_speed_km_per_s": 2.9, "median_lifetime_ps": 21, "percent_of_heat_capacity_that_carries_half_the_heat": 0.38}, "frequency_below_which_heat_is_carried_cm-1": {"50%": 40, "90%": 70}, "percent_of_heat_by_frequency_cm-1": {"0 to 20": 16, "20 to 30": 21, "30 to 40": 12, "40 to 50": 14, "50 to 60": 18, "60 to 70": 9, "70 to 80": 5, "80 to 90": 1, "over 90": 4}, "percent_of_heat_by_branch": {"1": 43, "2": 29, "3": 24, "4": 0, "5": 0, "6": 1, "7 to 21": 2}, "modes_that_carry_the_most_heat": [{"branch": 3, "at": "q = (1/11, 0, 0)", "equivalent_wavevectors": 4, "frequency_cm-1": 26, "speed_km_per_s": 4.5, "lifetime_ps": 73, "percent_of_heat": 5.0}, {"branch": 1, "at": "q = (1/11, 0, 1/7)", "equivalent_wavevectors": 8, "frequency_cm-1": 17, "speed_km_per_s": 2.3, "lifetime_ps": 160, "percent_of_heat": 4.8}, {"branch": 3, "at": "q = (0, 0, 1/7)", "equivalent_wavevectors": 2, "frequency_cm-1": 24, "speed_km_per_s": 5.0, "lifetime_ps": 120, "percent_of_heat": 4.1}, {"branch": 1, "at": "q = (1/11, 0, 0)", "equivalent_wavevectors": 4, "frequency_cm-1": 18, "speed_km_per_s": 3.0, "lifetime_ps": 120, "percent_of_heat": 3.9}, {"branch": 3, "at": "q = (1/11, 0, 1/7)", "equivalent_wavevectors": 8, "frequency_cm-1": 40, "speed_km_per_s": 5.2, "lifetime_ps": 24, "percent_of_heat": 3.4}, {"branch": 2, "at": "q = (1/11, 0, 0)", "equivalent_wavevectors": 4, "frequency_cm-1": 20, "speed_km_per_s": 3.5, "lifetime_ps": 76, "percent_of_heat": 3.1}, {"branch": 2, "at": "q = (1/11, 0, 1/7)", "equivalent_wavevectors": 8, "frequency_cm-1": 26, "speed_km_per_s": 3.4, "lifetime_ps": 46, "percent_of_heat": 2.9}, {"branch": 1, "at": "q = (1/11, 1/11, 1/7)", "equivalent_wavevectors": 8, "frequency_cm-1": 25, "speed_km_per_s": 2.9, "lifetime_ps": 62, "percent_of_heat": 2.5}], "heat_capacity_weighted_anharmonic_linewidth_percent_of_frequency": 3.8, "cubic_forces_at_classical_thermal_displacements_percent_of_harmonic": 25, "four_phonon_percent_of_heat_carrying_phonons_scattering": 19, "tunnelling_percent_of_conductivity": 3}, "structure": {"cell": {"a": 5.338, "c": 10.031}, "sites": [["Cu", "2a", 0, 0, 0], ["Al", "2b", 0, 0, 0.5], ["Ge", "2c", 0, 0.5, 0.25], ["S", "8g", 0.2452, 0.2498, 0.3719]], "relaxed_in": "r²SCAN", "starting_structure": "a calculated one, made by putting other elements into a structure from the Materials Project or the Crystallography Open Database and relaxing it with the learned potential PET-OMat"}, "ground_state": {"method": "r²SCAN", "program": "dft", "energy_above_hull_meV_per_atom": 0, "magnetic_order": "none"}, "notes_on_the_results": {"notes": ["The conductivity would be 24% higher without four-phonon scattering, and 1% lower in the relaxation-time approximation.", "Our own correction for the longest sound waves, which phono3py's mesh samples poorly, gives 15% of the conductivity.", "The grains' walls are taken to scatter every phonon. The conductivity in grains includes 0.14 W/(m K) of tunnelling, which was calculated again with the walls' scattering added to the modes' widths. The values by axis within one grain include tunnelling.", "Tunnelling isn't calculated again for the mean values without four-phonon scattering and with one isotope of each element, but is held at 0.14 W/(m K).", "By the fitted force constants, the lowest optical mode at Γ is 98 cm⁻¹, moving the atoms mostly perpendicular to c, with 55% of its kinetic energy on Cu, 31% on S and 14% on Ge; and the lowest mode of the waves that double the cell, at q = (1/2, 0, 1/2), is 64 cm⁻¹, with 34% of its kinetic energy on S, 33% on Cu and 27% on Ge. A mode can be low because its atoms are heavy, so these shares needn't show which atom is held most loosely.", "A separate calculation of its harmonic spectrum, by frozen waves, found no imaginary mode at its own wavevectors."]}, "run_times": {"this_property": ["Drawing of randomly displaced supercells: 2 s on 4 vCPUs (AMD EPYC).", "r²SCAN single point, 52 runs: from 7 s (28 atoms, 18 k-points) to 14 s (35 atoms, 24 k-points) on 16 vCPUs (AMD EPYC), summing to 8.0 min.", "r²SCAN single point, 158 runs: from 9 s (21 atoms, 12 k-points) to 24 s (35 atoms, 9 k-points) on 4 vCPUs (AMD EPYC), summing to 43 min.", "r²SCAN DFPT permittivity and Born charges with their ground state (7 atoms, 5×5×5 k-mesh, further k-points of its own for the field's response): 15 s on 16 vCPUs (AMD EPYC).", "phono3py and FourPhonon, phonon Boltzmann transport with three-phonon scattering and randomly sampled four-phonon processes, after a fit of force constants to given forces (7 atoms, 1,694 three-phonon q-points): 6.1 min on 16 vCPUs (AMD EPYC).", "Together these used 6.7 vCPU-hours."]}}